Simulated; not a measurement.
{"formula": "AgAu5", "space_group": "Amm2", "property": "electric field gradients and quadrupole couplings", "method": {"name": "r²SCAN", "program": "dft", "known_error": "These runs use's own PAW data, which differ from the ground state's."}, "notes": ["The gradients are for atoms at rest. Vzz is the tensor's principal value of largest size. A coupling is the size of eQVzz/h, for the isotope's tabulated quadrupole moment Q (Stone, IAEA, INDC(NDS)-0833, 2021). A site's number counts its element's sites in the structure's order.", "Spin–orbit coupling is left out, which can move the gradients at and beside Au. In our tests it moved some heavy elements' by next to nothing, and Bi's in Bi₂Se₃ by over half."], "caution": "Some of these results are doubtful; see the notes after them.", "structure": {"cell": {"a": 4.835, "b": 2.878, "c": 15.096}, "sites": [["Ag", "2a", 0, 0, 0], ["Au", "2a", 0, 0, 0.3341], ["Au", "2a", 0, 0, 0.6658], ["Au", "2b", 0.5, 0, 0.1103], ["Au", "2b", 0.5, 0, 0.4444], ["Au", "2b", 0.5, 0, 0.7777]], "relaxed_in": "r²SCAN", "starting_structure": "a calculated one from the Alexandria database"}, "values": {"sites": {"Ag": {"Vzz_1e21_V_per_m2": 2.24, "asymmetry": 0.44}, "Au1": {"Vzz_1e21_V_per_m2": 3.6, "asymmetry": 0.24, "Vzz_axis": "along c", "isotope": "197Au", "quadrupole_coupling_size_MHz": 47.6, "highest_NQR_line_MHz": 24.0}, "Au2": {"Vzz_1e21_V_per_m2": 2.9, "asymmetry": 0.08, "Vzz_axis": "along c", "isotope": "197Au", "quadrupole_coupling_size_MHz": 38.4, "highest_NQR_line_MHz": 19.2}, "Au3": {"Vzz_1e21_V_per_m2": 3.05, "asymmetry": 0.82, "Vzz_axis": "along a", "isotope": "197Au", "quadrupole_coupling_size_MHz": 40.4, "highest_NQR_line_MHz": 22.3}, "Au4": {"Vzz_1e21_V_per_m2": 5.59, "asymmetry": 0.2, "Vzz_axis": "along a", "isotope": "197Au", "quadrupole_coupling_size_MHz": 73.9, "highest_NQR_line_MHz": 37.2}, "Au5": {"Vzz_1e21_V_per_m2": 1.79, "asymmetry": 0.35, "Vzz_axis": "along a", "isotope": "197Au", "quadrupole_coupling_size_MHz": 23.7, "highest_NQR_line_MHz": 12.1}}}, "ground_state": {"method": "r²SCAN", "program": "dft", "energy_above_hull_meV_per_atom": 14, "magnetic_order": "none"}, "notes_on_the_results": {"notes": ["At Au3, a coarser mesh of k-points changes the gradient by 13%.", "At Au4, a coarser mesh of k-points changes the gradient by 6%.", "At Au5, a coarser mesh of k-points changes the gradient by 20%.", "By Löwdin's projections in the DFT code, Au1's d orbitals hold 9.79 electrons, and dxy + dx²−y² − (dxz + dyz)/2 − dz² is 0.00, with z along the axis of Vzz; Au3's d orbitals hold 9.78 electrons, and dxy + dx²−y² − (dxz + dyz)/2 − dz² is −0.01, with z along the axis of Vzz; Au4's d orbitals hold 9.78 electrons, and dxy + dx²−y² − (dxz + dyz)/2 − dz² is −0.01, with z along the axis of Vzz. These counts move charge from anions to cations, so they compare only between sites with like neighbours, and to about 0.03 electron. A positive imbalance makes Vzz more positive, but uneven p orbitals, which aren't counted, often outweigh it.", "The gradient at Au1, Au2, Au3, Au4 and Au5 is less sure than the known error says. Those of linear gold(I) were 11 to 38% too small, and those of square-planar gold(III) up to 1.9 mm/s off, most of all where the measured one is near zero.", "At Ag, a coarser mesh of k-points may change the gradient by up to a quarter, or by 0.04 × 10²¹ V/m² where it is small.", "Where the asymmetry is near 1, Vzz's sign and axis say little."]}, "run_times": {"this_property": ["r²SCAN single point with electric field gradients (6 atoms, 3,840 k-points): 2.7 min on 4 vCPUs (Intel Xeon).", "r²SCAN single point with electric field gradients on a coarser k-mesh as a check (6 atoms, 1,800 k-points): 86 s on 4 vCPUs (Intel Xeon).", "r²SCAN single point (6 atoms, 800 k-points): 93 s on 4 vCPUs (Intel Xeon).", "Together these used 23 vCPU-minutes."]}}